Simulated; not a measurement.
{"formula": "Ba2Pt2Ge", "space_group": "C2/c", "property": "orbital make-up of the electronic states", "method": {"name": "r²SCAN, with Löwdin's projections of the states", "program": "our DFT code", "known_error": "In our tests on 61 crystals, our DFT code and VASP agreed within 0.05 eV on a centre and 1 point on a share nine times in ten, but another choice of orbitals often changes a share by 10 to 60% of itself, and typically moves a centre by 0.1 eV, or by 0.3 for an early metal's d and 0.7 for a metal's p."}, "notes": ["Our DFT code projects the states on free atoms' orbitals, made orthogonal by Löwdin's method, and our own script averages over energy, so counts and shares are approximate.", "A shell's centre is the mean energy of the middle 80% of its filled states, over all its element's atoms, and its marks are the means around their 10% and 90% points. Its count includes its share of the bonds, so a formally empty shell has one too.", "Energies are from the Fermi level, and states are counted down to −12 eV, or −17 for Ba 5p, Ge 4s and Ge 4p. A shell may have gaps between its marks, so its centre is a mean and needn't be a level. Weight in a distant band can pull a mark far out, and the centre too.", "Densities of states are of both spins, and are converged to about 5%, except beside narrow peaks and in dips. Those at the Fermi level are averaged over about 0.1 eV, so beside a steep edge they take in its tail.", "The rest of the states lies in shells that aren't named, such as most elements' outer s, or in no orbital, as between the atoms. Most metals' empty p shells aren't projected on, so their neighbours' counts and shares take in part of that weight.", "The empty d shell of Ba is projected on for the shares, and not for the counts.", "The d shell of Ba is wide enough to take in part of the neighbours' states, so its weight at the Fermi level can be too high.", "These states are calculated without spin–orbit coupling, which would split Ba 5p and Pt 5d."], "values": {"filled_shells": {"Ba 5p": {"electrons_per_atom": 6.0, "centre_eV": -13.91, "lower_mark_eV": -14.4, "upper_mark_eV": -13.1}, "Pt 5d": {"electrons_per_atom": 9.2, "centre_eV": -3.21, "lower_mark_eV": -4.5, "upper_mark_eV": -2.0}, "Ge 4s": {"electrons_per_atom": 1.7, "centre_eV": -8.53, "lower_mark_eV": -9.6, "upper_mark_eV": -2.3}, "Ge 4p": {"electrons_per_atom": 3.4, "centre_eV": -2.91, "lower_mark_eV": -5.8, "upper_mark_eV": -0.5}}, "states_at_the_fermi_level_per_eV_per_atom": 0.44, "mean_states_per_eV_per_atom_in_ranges_from_the_fermi_level": {"−1.5 to 0 eV": 0.43, "−0.3 to 0 eV": 0.46, "0 to 0.3 eV": 0.45, "0 to 1.5 eV": 0.65}, "shares_at_the_fermi_level_percent": {"Ba 5d": 34, "Ge 4p": 28, "Pt 5d": 21, "Ge 4s": 2, "the rest": 16}, "states_at_the_fermi_level_per_eV_per_atom_of_its_element": {"Ba 5d": 0.38, "Pt 5d": 0.23, "Ge 4s": 0.035, "Ge 4p": 0.61}}, "structure": {"cell": {"a": 10.076, "b": 6.209, "c": 8.414, "beta": 101.97}, "sites": [["Ba", "8f", 0.1517, 0.1262, 0.1495], ["Pt", "8f", 0.1236, 0.3746, 0.5005], ["Ge", "4e", 0, 0.598, 0.25]], "relaxed_in": "r²SCAN", "starting_structure": "a calculated one from the Alexandria database"}, "ground_state": {"method": "r²SCAN", "program": "our DFT code", "energy_above_hull_meV_per_atom": 136, "magnetic_order": "none"}, "notes_on_the_results": {"notes": ["Within 1.5 eV of the Fermi level the density of states, per eV and atom and averaged over about 0.1 eV, is highest (0.93) at +1.40 eV. Within 1.5 eV of the Fermi level it is lowest (0.19) at −0.55 eV."]}, "run_times": {"this_property": ["Our DFT code, r²SCAN single point with density of states, 2 runs (10 atoms, 245 k-points, 1,352-point k-mesh for the density of states): 87 s to 1.9 min each on 16 vCPUs (Intel Xeon).", "Of these, the runs added for the analysis of the shells (methods run: r²SCAN) used 23 vCPU-minutes.", "Of these, the runs added for the analysis of the Fermi level (methods run: r²SCAN) used 30 vCPU-minutes.", "A calculation may also rest on runs that weren't added for it."]}}